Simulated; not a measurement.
{"formula": "Sr2Zn(SeO3)3", "space_group": "P-1", "property": "refractive index and optical absorption", "method": {"name": "r²SCAN by independent particles, moved to HSE06's gap, without excitons, local fields, phonons or spin–orbit coupling", "program": "dft", "known_error": "In our tests on 54 crystals with direct gaps over 1.2 eV, it missed the refractive index measured below the gap by 3% on average, while Abbe numbers were about a quarter too high, and absorption near the edge was often only half the measured."}, "notes": ["Coordinates of k are in the reciprocal axes of the conventional cell.", "The remaining notes are on the crystal's structure and ground state.", "The gap in r²SCAN is typically 20 to 30% too narrow, by our tests."], "structure": {"cell": {"a": 7.362, "b": 7.619, "c": 8.743, "alpha": 103.23, "beta": 105.37, "gamma": 95.38}, "sites": [["Sr", "2i", 0.1243, 0.4828, 0.306], ["Sr", "2i", 0.2541, 0.9128, 0.11], ["Zn", "2i", 0.4107, 0.6599, 0.7464], ["Se", "2i", 0.1366, 0.9155, 0.7042], ["Se", "2i", 0.2635, 0.3626, 0.912], ["Se", "2i", 0.4038, 0.2108, 0.5443], ["O", "2i", 0.0093, 0.1245, 0.1811], ["O", "2i", 0.0244, 0.2984, 0.8547], ["O", "2i", 0.1321, 0.6973, 0.5955], ["O", "2i", 0.2734, 0.5902, 0.9135], ["O", "2i", 0.3236, 0.3597, 0.1136], ["O", "2i", 0.3327, 0.4205, 0.5698], ["O", "2i", 0.3538, 0.9448, 0.8482], ["O", "2i", 0.3731, 0.748, 0.3275], ["O", "2i", 0.4365, 0.1824, 0.356]], "relaxed_in": "r²SCAN", "starting_structure": "a guess, made by putting other elements into another crystal's structure, and relaxing or resizing it with learned potentials"}, "values": {"refractive_index_at_long_wavelengths": 1.82, "electronic_permittivity": 3.3, "refractive_index_at_589_nm": 1.85, "refractive_index_at_589_nm_by_polarisation": {"at 47° from a": 1.82, "at 38° from b": 1.84, "at 46° from c": 1.87}, "birefringence_at_long_wavelengths": 0.05, "birefringence_at_589_nm": 0.053, "abbe_number": 40, "onset_of_direct_absorption_at_1_per_μm_eV": 5.51, "onset_above_band_gap_eV": 0.07, "onset_of_direct_absorption_at_10_per_μm_eV": 5.96, "direct_absorption_at_589_nm_per_μm": 0, "efficiency_of_an_ideal_solar_cell_0.5_μm_thick_by_direct_absorption_percent": 0.0}, "ground_state": {"method": "r²SCAN", "program": "dft", "energy_above_hull_meV_per_atom": 0, "magnetic_order": "none"}, "notes_on_the_results": {"notes": ["Every transition is moved up by 1.02 eV, which makes the least direct gap 5.49 eV, as in HSE06. The band gap in HSE06 is 5.44 eV, and without phonons nothing is absorbed between the two.", "The transition across r²SCAN's least direct gap, at a point near k = (−0.52, 0.35, 0.16), is weak: its Kane energy 2|p|²/m is 0.10 eV, as a mean over polarisations. The first transition at that point whose mean Kane energy is 1 eV or more lies 1.22 eV higher.", "Some polarisation reaches 1 per μm at 5.49 eV, and at 5.74 eV all of them do, a spread of 0.25 eV. The first polarisation lies at 15° from c and the last at 24° from a, 66° apart.", "Up to 12 eV, the mean ε₂, smoothed by 0.1 eV, has peaks of 3.3 at 7.0 eV and 3.6 at 11.5 eV.", "The onsets share the error of HSE06's gap. In our tests on crystals other than halides to which it gave 4 to 6 eV, HSE06 missed 14 measured band gaps by 0.4 eV on average, nearly always too narrow, and 28 edges of absorption by as much, either way."]}, "run_times": {"this_property": ["HSE06 single point with band energies (30 atoms, 18 k-points, bands at 8 k-points): 42 s on 16 vCPUs (AMD EPYC).", "r²SCAN single point with independent-particle optics (30 atoms, 48 k-points, 249 bands, k·p interpolation between the k-points): 55 s on 16 vCPUs (AMD EPYC).", "r²SCAN single point with independent-particle optics (30 atoms, 48 k-points, 1 k-point for the optics, 74 empty bands): 28 s on 16 vCPUs (AMD EPYC).", "Together these used 33 vCPU-minutes."]}}